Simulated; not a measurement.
{"formula": "Mg2B", "space_group": "R3m", "property": "orbital make-up of the electronic states", "method": {"name": "r²SCAN, with Löwdin's projections of the states", "program": "our DFT code", "known_error": "In our tests on 61 crystals, our DFT code and VASP agreed within 0.05 eV on a centre and 1 point on a share nine times in ten, but another choice of orbitals often changes a share by 10 to 60% of itself, and typically moves a centre by 0.1 eV, or by 0.3 for an early metal's d and 0.7 for a metal's p."}, "notes": ["Our DFT code projects the states on free atoms' orbitals, made orthogonal by Löwdin's method, and our own script averages over energy, so counts and shares are approximate.", "A shell's centre is the mean energy of the middle 80% of its filled states, over all its element's atoms, and its marks are the means around their 10% and 90% points. Its count includes its share of the bonds, so a formally empty shell has one too.", "Energies are from the Fermi level, and states are counted down to −17 eV. A shell may have gaps between its marks, so its centre is a mean and needn't be a level. Weight in a distant band can pull a mark far out, and the centre too.", "Densities of states are of both spins, and are converged to about 5%, except beside narrow peaks and in dips. Those at the Fermi level are averaged over about 0.1 eV, so beside a steep edge they take in its tail."], "caution": "Some of these results are doubtful; see the notes after them.", "values": {"filled_shells": {"B 2p": {"electrons_per_atom": 3.0, "centre_eV": -4.16, "lower_mark_eV": -8.8, "upper_mark_eV": -1.0}}, "states_at_the_fermi_level_per_eV_per_atom": 0.3, "mean_states_per_eV_per_atom_in_ranges_from_the_fermi_level": {"−1.5 to 0 eV": 0.29, "−0.3 to 0 eV": 0.34, "0 to 0.3 eV": 0.26, "0 to 1.5 eV": 0.28}, "shares_at_the_fermi_level_percent": {"B 2p": 26, "the rest": 74}, "states_at_the_fermi_level_per_eV_per_atom_of_its_element": {"B 2p": 0.23}}, "structure": {"cell": {"a": 3.143, "c": 33.3}, "sites": [["Mg", "3a", 0, 0, 0], ["Mg", "3a", 0, 0, 0.0989], ["Mg", "3a", 0, 0, 0.2548], ["Mg", "3a", 0, 0, 0.5108], ["B", "3a", 0, 0, 0.3828], ["B", "3a", 0, 0, 0.7162]], "relaxed_in": "r²SCAN", "starting_structure": "a calculated one from the Alexandria database"}, "ground_state": {"method": "r²SCAN", "program": "our DFT code", "energy_above_hull_meV_per_atom": 22, "magnetic_order": "none"}, "notes_on_the_results": {"notes": ["Within 1.5 eV of the Fermi level the density of states, per eV and atom and averaged over about 0.1 eV, is highest (0.36) at −0.20 eV. Within 1.5 eV of the Fermi level it is lowest (0.22) at −1.10 eV.", "The rest of the states lies in shells that aren't named, such as most elements' outer s, or in no orbital, as between the atoms. At the Fermi level it is so large that the named shells are a poor description. Most metals' empty p shells aren't projected on, so their neighbours' counts and shares take in part of that weight.", "The remaining notes are on the crystal's structure and ground state.", "The crystal's relaxation began in space group Cm with 6 atoms in the primitive cell, and ended within 0.03 Å of the higher symmetry of space group R3m."]}, "run_times": {"this_property": ["Our DFT code, r²SCAN single point with density of states (6 atoms, 13×13×13 k-mesh, 24×24×24 k-mesh for the density of states): 84 s on 16 vCPUs (AMD EPYC)."]}}